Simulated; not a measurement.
{"formula": "Ba2ZnTeO6", "space_group": "R-3m", "property": "relaxed structure and formation energy", "method": {"name": "r²SCAN", "program": "dft", "known_error": "On oxides and halides in our tests, it missed measured formation enthalpies by 0.07 eV per atom and volumes by 1% on average. Its competing phases and elements may have used any of our builds. Put on one zero, their energies agreed within 0.13 meV per atom in nine of ten, but about one magnetic run in fifty ended in another state."}, "notes": ["A learned potential took the relaxation's first steps, and DFT finished it. No distortion of lower symmetry was looked for, except any that an order of spins or orbitals brings, so the crystal may be unstable against one.", "The values with spin–orbit coupling rest on a further run, with no atom moved. All the others leave it out.", "The hull is built from a list of measured and predicted phases of these elements, in the same method. Most of those were relaxed by a learned potential and then loosely by DFT, which in a few left the potential's cell as it was.", "A label such as Ba1 counts that element's sites, in the structure's order.", "The formation energy is relative to bcc Ba, hcp Zn, trigonal Te and O₂ molecules.", "The gap in r²SCAN is typically 20 to 30% too narrow, by our tests."], "structure": {"cell": {"a": 5.835, "c": 28.715}, "sites": [["Ba", "6c", 0, 0, 0.1276], ["Ba", "6c", 0, 0, 0.2812], ["Zn", "6c", 0, 0, 0.4032], ["Te", "3a", 0, 0, 0], ["Te", "3b", 0, 0, 0.5], ["O", "18h", 0.1531, 0.8469, 0.4598], ["O", "18h", 0.1553, 0.8447, 0.0391]], "relaxed_in": "r²SCAN", "before_relaxation": {"source": "a calculated one from the Materials Cloud three-dimensional crystals database, as copied in the data set Massive Atomic Diversity", "space_group": "R-3m", "cell": {"a": 5.853, "c": 28.901}, "sites": [["Ba", "6c", 0, 0, 0.1271], ["Ba", "6c", 0, 0, 0.2815], ["Zn", "6c", 0, 0, 0.4041], ["Te", "3a", 0, 0, 0], ["Te", "3b", 0, 0, 0.5], ["O", "18h", 0.1571, 0.8429, 0.4589], ["O", "18h", 0.1579, 0.8421, 0.0406]]}}, "values": {"formation_energy_eV_per_atom": -2.207, "energy_above_hull_meV_per_atom": 0, "cohesive_energy_eV_per_atom": 4.69, "band_gap_eV": 2.77, "gap_is_direct": false, "least_direct_gap_eV": 2.82, "density_g_per_cm3": 6.63, "volume_Å3_per_atom": 14.11, "magnetic_order": "none", "formation_energy_with_spin_orbit_eV_per_atom": -2.2, "band_gap_with_spin_orbit_eV": 2.78, "least_direct_gap_with_spin_orbit_eV": 2.82, "dimensions_of_bonding": 3, "is_polar": false, "nearest_neighbours_Å": {"Te–O": 1.93, "Zn–O": 2.01, "Ba–O": 2.81}, "neighbours": {"Ba1": "12 O (9 at 2.92 and 3 at 2.99 Å) [BaO₁₂ anticuboctahedron]", "Ba2": "12 O (3 at 2.81, 6 at 2.94 and 3 at 3.18 Å) [BaO₁₂ cuboctahedron]", "Zn": "6 O (3 at 2.01 and 3 at 2.24 Å) [ZnO₆ octahedron, uneven bonds, angles 73 to 102°]", "Te1 and Te2": "6 O at 1.93 Å [TeO₆ octahedron]", "O1 and O2": "1 Te at 1.93 Å, 1 Zn at 2.01 to 2.24 Å (Te–O–Zn 83 to 171°) and 4 Ba at 2.81 to 3.18 Å"}, "shortest_distances_of_other_pairs_Å": {"Ba–Zn": 3.41}, "lowest_mixture_of_other_formulas": [{"formula": "Ba3Te2O9", "space_group": "P6_3/mmc", "share_of_atoms": 0.467, "formation_energy_eV_per_atom": -2.157, "structure_is_from": "the Materials Project"}, {"formula": "Ba3TeO6", "space_group": "P-1", "share_of_atoms": 0.333, "formation_energy_eV_per_atom": -2.497, "structure_is_by_analogy": true}, {"formula": "ZnO", "space_group": "P6_3mc", "share_of_atoms": 0.2, "formation_energy_eV_per_atom": -1.636, "structure_is_from": "the Materials Project"}], "energy_above_that_mixture_meV_per_atom": -41}, "measured": ["Measured: band gap 3.52 eV (12-layer polytype, powder, UV-visible absorption)."], "notes_on_the_results": {"notes": ["Through its 12 O, Ba1 shares faces with 7 Ba, 3 Zn and 4 Te, and corners with 9 Ba and 3 Zn. Through its 12 O, Ba2 shares faces with 7 Ba, 4 Zn and 3 Te, and corners with 9 Ba and 3 Te. Through its 6 O, Zn shares faces with 7 Ba and 1 Te, and corners with 3 Ba and 3 Te. Through its 6 O, Te1 shares faces with 8 Ba, and corners with 6 Zn. Through its 6 O, Te2 shares faces with 6 Ba and 2 Zn, and corners with 6 Ba.", "Another structure of this formula, one from the Materials Project in space group Fm-3m, lies 1 meV per atom below the crystal, which counts as a tie, and its volume is about 4% smaller.", "No moments survive from a start with parallel spins.", "The band gap is indirect, from the zone-boundary point k = (0, 0.5, 1) to Γ. The least direct gap lies at Γ. Here k is in the reciprocal axes of the conventional cell."]}, "run_times": {"relaxation_and_ground_state": ["r²SCAN single point, 3 runs (20 atoms): from 7 s (25 k-points) to 19 s (196 k-points) on 4 vCPUs (AMD EPYC), summing to 43 s.", "r²SCAN relaxation (20 atoms, 32 k-points, 6 steps): 12 s on 4 vCPUs (AMD EPYC).", "r²SCAN single point with band energies (20 atoms, 32 k-points, bands at 40 k-points): 6 s on 16 vCPUs (AMD EPYC).", "r²SCAN single point with band energies, 2 runs (20 atoms, 32 k-points): 11 s (bands at 11 k-points) and 14 s (bands at 19 k-points) on 4 vCPUs (AMD EPYC).", "r²SCAN+SOC single point with band energies (20 atoms, 25 k-points, bands at 7 k-points): 10 s on 16 vCPUs (AMD EPYC).", "Together these used 9.6 vCPU-minutes."]}}